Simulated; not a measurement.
{"formula": "CePt2", "space_group": "Fd-3m", "property": "electron–phonon coupling and superconductivity", "method": {"name": "An attempt at harmonic phonons and their coupling to the electrons by linear response in r²SCAN, without spin–orbit coupling, and then at the isotropic Eliashberg equations, with an assumed μ* of 0.13, the conventional value (arXiv:cond-mat/9604124), which we take at the phonons' root mean square energy", "program": "dft", "known_error": "In our tests on 39 superconductors it gave 0.3 to 5.5 times the measured transition temperature, and typically 1.3 times, on 20 its λ was typically 1.5 times the value inferred from experiment, and a few metals that hardly superconduct, or don't, got transitions of up to 12 K, but no crystal in those tests has f electrons among its bands."}, "notes": ["The remaining notes are on the crystal's structure and ground state.", "r²SCAN leaves the 4f electron of trivalent Ce at the Fermi level, which can make an insulator a metal. A partly filled 4f shell has several states in r²SCAN, and a calculation can end in one that is up to 0.1 eV per atom above the lowest.", "r²SCAN can give a metal moments that are too large, or that the real one lacks, and can choose the wrong order."], "caution": "The crystal's structure or ground state is in some doubt; see the notes after the results.", "values": {"electron_phonon_coupling_lambda": null, "superconducting_temperature_K": null}, "structure": {"origin_choice": 2, "cell": {"a": 7.761}, "sites": [["Ce", "8a", 0.125, 0.125, 0.125], ["Pt", "16d", 0.5, 0.5, 0.5]], "relaxed_in": "r²SCAN", "starting_structure": "a calculated one from the Materials Project"}, "ground_state": {"method": "r²SCAN", "program": "dft", "energy_above_hull_meV_per_atom": 0, "magnetic_order": "ferromagnetic"}, "notes_on_the_results": {"notes": ["No value is given. The ground state has moments, which a run in PBEsol didn't keep, and this calculation is of the crystal without them.", "It is a semimetal or a poor metal, with a plasma energy of 1.0 eV in r²SCAN, whose few carriers depend too much on the functional and the mesh. The run for the linear response has 5.4 times as many states at the Fermi level as the ground state's, so its coupling could be that of another state. Relaxed again, its volume is 1.9% smaller. The run's numbers follow all the same. They may be far off.", "The DFT code relaxed the crystal again in r²SCAN, where its volume is 1.9% smaller. Linear response gave its harmonic phonons and their coupling to the electrons, on a mesh that stands for a supercell 13 Å wide. The electrons' smearing of 0.4 eV, with which the phonons were calculated, can hide a weak charge-density wave. For the sums over the Fermi surface, the phonons and their coupling were interpolated onto a much denser mesh.", "Coupling: λ = 0.16, with 2.42 states per eV per atom at r²SCAN's Fermi level. The phonons that couple have a logarithmic mean of 8.9 meV and a root mean square of 10.0 meV, so λ⟨ω²⟩ = 16 meV². That product goes inversely as the mass of the atoms that move, so it weighs light atoms most, and compares the strength of scattering only between crystals of like masses. The highest phonon is 27.1 meV.", "Phonons under 9.2 meV give half of λ. By wavevector, the 30% of the zone that couples most strongly gives half. The three lowest of the 18 branches give 25%. By the atoms that move, Ce gives 0.10 and Pt gives 0.06.", "Transition: the isotropic Eliashberg equations give none down to 0.1 K with an assumed repulsion of μ* = 0.13, or even 0.10.", "The coupling makes the electrons 1 + λ = 1.16 times as heavy, and with that their heat capacity over the temperature is γ = 19.84 mJ/(mol K²) per formula unit. The bands alone give a plasma energy of E = 1.0 eV and a Fermi speed of v = 0.05 × 10⁶ m/s, in the mean over directions. With no isotropic transition, no gap, penetration depth or coherence length is given.", "With an eighth of the points on the mesh for the Fermi surface, λ comes out within 1%. The density of states on the mesh for the Fermi surface is 4% below the converged one, so λ is probably about as much too low. The figure that is given for the states at the Fermi level is the converged one, and not the mesh's. The phonons' own mesh wasn't refined. At q = (0.5, 0.5, 0.5) in the reciprocal axes of the cell that is given, where a distortion would double the primitive cell, the phonons are merely interpolated, so an instability there could be missed.", "r²SCAN treats the f electrons of Ce as ordinary band electrons, which is wrong where they are nearly localised. Their repulsion, which is left out, makes them heavier, and can break pairs or bind them without phonons, so the real heat capacity and transition may be quite different. Spin–orbit coupling is left out, which may matter with Ce and Pt.", "The remaining notes are on the crystal's structure and ground state.", "Spin–orbit coupling takes the ground state's density of states at the Fermi level from 0.45 to 0.65 per eV per atom. So large a change may come from a sharp peak, and is then unreliable."]}, "run_times": {"this_property": ["r²SCAN single point, 2 runs (6 atoms): 3 s (5×5×5 k-mesh) and 4 s (9×9×9 k-mesh) on 4 vCPUs (AMD EPYC).", "r²SCAN relaxation (6 atoms, 7×7×7 k-mesh, 5 steps): 6 s on 4 vCPUs (AMD EPYC).", "r²SCAN DFPT electron–phonon coupling with its ground state, Boltzmann resistivity and Eliashberg equations (6 atoms, 128 k-points, 16-point q-mesh, 3,456-point fine k- and q-mesh): 43 min on 16 vCPUs (Intel Xeon).", "Together these used 11 vCPU-hours."]}}